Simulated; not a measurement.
{"formula": "RbAg2Cd2Cl7", "space_group": "I4/mmm", "property": "relaxed structure and formation energy", "method": {"name": "r²SCAN+rVV10", "program": "dft"}, "notes": ["A learned potential took the relaxation's first steps, and DFT finished it. No distortion of lower symmetry was looked for, except any that an order of spins or orbitals brings, so the crystal may be unstable against one.", "The hull is built from a list of measured and predicted phases of these elements, in the same method. Most of those were relaxed by a learned potential and then loosely by DFT, which in a few left the potential's cell as it was.", "In our tests the cohesive energies of 22 transition metals missed by 0.4 eV per atom on average, and a compound carries its elements' errors in proportion.", "A label such as Cl1 counts that element's sites, in the structure's order.", "The formation energy is relative to bcc Rb, fcc Ag, hcp Cd and Cl₂ molecules.", "Our list of phases has no other structure of this formula, so none was compared.", "r²SCAN+rVV10 puts Cu's and Ag's filled d levels too high, so such a compound's gap is typically 1 to 2 eV too narrow, and can close."], "values": {"formation_energy_eV_per_atom": -1.311, "energy_above_hull_meV_per_atom": 33, "cohesive_energy_eV_per_atom": 2.9, "band_gap_eV": 1.32, "gap_is_direct": false, "least_direct_gap_eV": 2.79, "density_g_per_cm3": 4.28, "volume_Å3_per_atom": 25.04, "magnetic_order": "none", "dimensions_of_bonding": 3, "is_polar": false, "nearest_neighbours_Å": {"Cd–Cl": 2.54, "Ag–Cl": 2.68, "Rb–Cl": 3.64}, "neighbours": {"Rb": "12 Cl (8 at 3.64 and 4 at 3.78 Å) [RbCl₁₂ cuboctahedron]", "Ag": "6 Cl (4 at 2.68 and 2 at 2.78 Å) [AgCl₆ octahedron, angles 87 to 93°]", "Cd": "6 Cl (1 at 2.54, 1 at 2.57 and 4 at 2.67 Å) [CdCl₆ octahedron]", "Cl1": "2 Cd at 2.54 Å (180° apart) and 4 Rb at 3.78 Å", "Cl2": "1 Cd at 2.57 Å and 4 Ag at 2.68 Å", "Cl3": "2 Cd at 2.67 Å, 1 Ag at 2.78 Å and 2 Rb at 3.64 Å"}, "shortest_distances_of_other_pairs_Å": {"Ag–Ag": 3.78, "Ag–Cd": 3.81}, "lowest_mixture_of_other_formulas": [{"formula": "RbCdCl3", "space_group": "Pnma", "share_of_atoms": 0.417, "formation_energy_eV_per_atom": -1.829, "structure_is_from": "the Materials Project"}, {"formula": "AgCl", "space_group": "Fm-3m", "share_of_atoms": 0.333, "formation_energy_eV_per_atom": -0.673, "structure_is_from": "the Materials Project"}, {"formula": "CdCl2", "space_group": "R-3m", "share_of_atoms": 0.25, "formation_energy_eV_per_atom": -1.429, "structure_is_from": "the Materials Project"}], "energy_above_that_mixture_meV_per_atom": 33}, "structure": {"cell": {"a": 5.345, "c": 21.041}, "sites": [["Rb", "2a", 0, 0, 0], ["Ag", "4d", 0, 0.5, 0.25], ["Cd", "4e", 0, 0, 0.3793], ["Cl", "2b", 0, 0, 0.5], ["Cl", "4e", 0, 0, 0.2572], ["Cl", "8g", 0, 0.5, 0.1177]], "relaxed_in": "r²SCAN+rVV10", "before_relaxation": {"source": "a calculated one from the Alexandria database", "space_group": "I4/mmm", "cell": {"a": 5.444, "c": 21.644}, "sites": [["Rb", "2a", 0, 0, 0], ["Ag", "4d", 0, 0.5, 0.25], ["Cd", "4e", 0, 0, 0.381], ["Cl", "2b", 0, 0, 0.5], ["Cl", "4e", 0, 0, 0.2613], ["Cl", "8g", 0, 0.5, 0.1187]]}}, "notes_on_the_results": {"notes": ["Through its 6 Cl, Ag shares edges with 4 Ag and 4 Cd, and corners with 4 Ag (Ag–Cl–Ag 174°). Through its 6 Cl, Cd shares edges with 4 Ag, and corners with 5 Cd (Cd–Cl–Cd 177 to 180°). That count leaves out Rb.", "No moments survive from a start with parallel spins.", "The band gap is indirect, from the zone-boundary point k = (0.5, 0.5, 0) to Γ. The least direct gap lies at Γ. Here k is in the reciprocal axes of the conventional cell."], "on_the_method": {"known_error": "On compounds with a large volume per atom in our tests, it missed measured formation enthalpies by 0.06 eV per atom and volumes by 1.7% on average. Its competing phases and elements may have used any of our builds. Put on one zero, their energies agreed within 0.13 meV per atom in nine of ten, but about one magnetic run in fifty ended in another state."}}, "run_times": {"relaxation_and_ground_state": ["The learned potential PET-MAD, first guess at the structure, which DFT may not use (12 atoms): 10 s on 4 vCPUs (Intel Xeon).", "r²SCAN+rVV10 single point, 2 runs (12 atoms): 13 s (36 k-points, spin-polarised) and 15 s (147 k-points) on 4 vCPUs (Intel Xeon).", "r²SCAN+rVV10 relaxation (12 atoms, 36 k-points, 7 steps): 19 s on 4 vCPUs (Intel Xeon).", "r²SCAN+rVV10 single point with band energies (12 atoms, 36 k-points, bands at 50 k-points): 4 s on 16 vCPUs (AMD EPYC).", "r²SCAN+rVV10 single point with band energies, 2 runs (12 atoms, 36 k-points): 11 s (bands at 14 k-points) and 13 s (bands at 10 k-points) on 4 vCPUs (Intel Xeon).", "Together these used 6.5 vCPU-minutes."]}}